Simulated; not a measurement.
{"material": "amorphous SiO₂/largely crystalline HfO₂ with an oxide layer of 75% Ga and 25% Sn", "family": "dipole layers between amorphous silica and largely crystalline hafnia", "design": {"dopant": "Ga", "codopant": "Sn", "share": 25}, "added_cations_1e14_per_cm2": {"Ga": 5.44, "Sn": 1.81}, "method": "Learned potentials made this structure. NEP89 quenched the two films, and PET-MAD relaxed them, and then, with every mass set to 25 u, melted the middle of the stack at 5000 K, held it at 3200 K for 4.5 ps, cooled it to 1400 K in 9 ps and then to 100 K, and relaxed it. r²SCAN at 500 eV (PAW, Γ point, dipole correction) then relaxed it for up to 12 steps, towards 0.12 eV/Å. Atoms tagged 0 stayed where the potentials put them, and those tagged 2 moved as one body. The undoped stacks' and crystalline oxides' values were calculated beforehand in the DFT code, with the same PAW files. A threshold shift is the vacuum step of a blank, which is the same stack with a layer of HfO₂, less this stack's.", "check_against_measurements": "This method missed its check: for six elements, differences between mean shifts were 0.32 V off, where 0.25 was allowed and predicting no change gives 0.44. That supports a large change's direction, and not its size. The other quantities are unchecked. No measured shift was compared for Ga. No measured shift was compared for Sn.", "limits": "There is no silicon channel, gate metal or fixed charge, and the layer was put at the interface by hand. The potentials have no explicit long-range electrostatics. PET-MAD's energies favour large dipoles more than r²SCAN's do, so it probably exaggerates differences between layers. The slab's free faces can set its gap. The melt's height is fixed by an assumed volume for each oxide, which the added thickness mostly repeats.", "note": "This is one small glass. Its step scatters from glass to glass by 0.6 to 1.2 V, depending on the layer, so only the mean of many is a prediction. A state's shares are as the DFT code divides it among the atoms, and another division would give other shares.", "zero_of_the_shifts": "The blank only adds HfO₂ to HfO₂, which should shift nothing, yet its vacuum step lies 0.26 ± 0.05 V from that of the stack with no layer, for an unknown cause. So the zero of these shifts is unsure by about that much, and those from the blank were mostly more negative than the measured ones.", "threshold_shift_of_all_cells_V": {"mean": 0.078, "standard_error": 0.067, "cells": 119, "mean_from_the_stack_with_no_layer": 0.344}, "r2SCAN": {"vacuum_step_hafnia_less_silica_eV": -1.687, "slab_gap_eV": 2.961, "highest_filled_state_shares": {"O": 0.95, "Si": 0.05, "Hf": 0.0, "Ga": 0.0, "Sn": 0.0}, "lowest_empty_state_shares": {"O": 0.57, "Si": 0.01, "Hf": 0.07, "Ga": 0.07, "Sn": 0.28}, "threshold_shift_V": 0.186, "largest_force_left_eV_per_angstrom": 0.107, "dopants": {"Ga": {"effective_coordination_number": 3.8, "oxygen_bond_angstrom": 1.857, "share_of_its_oxygens_on_Si": 0.45, "share_of_its_oxygens_on_Hf": 0.5}, "Sn": {"effective_coordination_number": 4.9, "oxygen_bond_angstrom": 2.067, "share_of_its_oxygens_on_Si": 0.4, "share_of_its_oxygens_on_Hf": 0.8}}, "Si_O_Si_bridges": 42, "oxygens_on_one_Si": 14, "O_O_bonds": 0}, "structure_from_the_learned_potentials": {"cell_angstrom": [10.5, 10.5, 29.0], "elements": "O Si O O O O Si O O O Si O O O Si O O Si O Si O Si O O O Si O Si Si O Si Si O O O O Si O O O O O Si O O O O O Si Si Si Si O O O O O O O O Si O O Si Si Si O O Si O Si O O Hf O Hf Hf Hf Hf O Hf O Hf Hf O O Hf O Hf O Hf O Hf O O Hf O O O Hf O Hf O O O O O O O O O O Hf O O O O O O O O O O O Hf Hf Hf O Hf O O Hf O O O O Hf O Hf O Hf O O O O Ga O O O O O O O O Ga Sn Ga Sn O O Ga Ga Ga O O", "tags": "010100001001101001000101011101000010001111011110110101011011111010010011112211221221121212112222111112212221122121222111122212211112121112222121111111111111111111111", "positions_angstrom": [[2.121, 7.28, 5.283], [5.825, 8.279, 9.938], [10.264, 1.556, 8.018], [7.661, 3.476, 17.736], [2.691, 8.242, 7.772], [8.355, 8.876, 6.837], [4.831, 10.38, 6.166], [0.05, 10.174, 6.057], [6.656, 10.311, 13.46], [6.27, 8.581, 8.405], [0.687, 0.964, 6.794], [2.524, 8.031, 11.973], [1.359, 2.23, 9.892], [10.127, 7.461, 5.654], [8.409, 4.391, 16.509], [0.096, 8.623, 8.07], [5.405, 4.219, 6.433], [5.33, 5.473, 10.281], [1.073, 3.748, 7.623], [0.381, 2.865, 8.777], [3.674, 9.359, 5.588], [9.509, 3.993, 11.028], [3.021, 3.514, 5.76], [6.998, 3.986, 15.541], [0.8, 4.905, 5.299], [3.132, 8.911, 13.136], [0.857, 10.112, 20.063], [6.672, 2.754, 11.563], [0.868, 6.426, 5.866], [4.932, 4.515, 13.906], [1.425, 3.586, 6.047], [3.498, 0.993, 8.389], [4.831, 1.484, 5.692], [4.603, 10.494, 7.759], [6.282, 6.812, 10.562], [6.742, 6.724, 6.675], [9.913, 8.779, 6.607], [4.023, 2.496, 7.991], [3.614, 0.781, 10.023], [3.815, 5.873, 10.807], [10.475, 2.983, 11.907], [9.929, 3.934, 9.476], [6.857, 8.356, 6.919], [4.196, 8.3, 10.009], [9.645, 7.521, 13.829], [7.46, 1.274, 11.36], [7.256, 5.788, 13.54], [1.055, 6.288, 7.485], [3.083, 7.305, 10.634], [6.511, 4.461, 14.026], [1.317, 7.613, 8.375], [4.41, 8.038, 15.472], [0.813, 2.128, 5.644], [7.134, 3.096, 13.253], [2.126, 0.716, 7.537], [5.203, 1.915, 11.944], [5.706, 4.062, 10.945], [6.137, 9.443, 5.923], [8.687, 9.488, 12.114], [1.658, 7.195, 9.871], [3.828, 1.214, 11.579], [2.587, 2.106, 12.117], [3.861, 10.364, 12.698], [5.452, 5.758, 7.046], [7.277, 10.272, 11.951], [3.242, 7.932, 6.255], [4.287, 6.706, 6.439], [6.354, 9.431, 10.916], [4.372, 2.923, 6.448], [5.309, 5.519, 8.653], [1.098, 1.871, 11.468], [7.866, 1.404, 15.669], [4.888, 1.855, 15.176], [6.965, 7.265, 17.769], [2.5, 3.548, 21.696], [4.251, 4.963, 22.182], [6.102, 3.781, 19.558], [2.274, 3.587, 19.563], [4.25, 10.21, 22.195], [6.005, 6.075, 21.902], [6.124, 0.097, 19.335], [9.499, 3.545, 21.7], [0.75, 4.96, 22.182], [1.047, 0.901, 18.354], [10.089, 9.5, 15.408], [2.5, 0.823, 21.9], [9.577, 9.008, 19.609], [4.249, 8.836, 23.667], [10.26, 9.893, 13.23], [7.746, 3.587, 23.655], [1.41, 8.754, 16.085], [6.836, 0.415, 17.501], [9.501, 2.294, 23.284], [2.5, 8.797, 21.712], [4.247, 3.591, 23.653], [0.751, 10.208, 22.195], [9.697, 10.249, 18.002], [7.851, 8.568, 16.37], [2.125, 3.753, 14.827], [0.161, 6.181, 18.506], [9.853, 4.379, 17.616], [7.752, 4.96, 22.185], [0.75, 6.395, 23.713], [7.881, 9.977, 20.125], [4.251, 1.152, 23.712], [5.997, 3.55, 21.698], [5.998, 8.798, 21.712], [2.677, 2.025, 18.513], [1.969, 4.842, 17.758], [0.751, 1.15, 23.714], [0.753, 3.589, 23.653], [5.361, 7.008, 16.31], [2.501, 7.542, 23.291], [4.124, 4.422, 19.907], [7.756, 6.394, 23.716], [9.5, 0.817, 21.904], [6.002, 0.823, 21.902], [0.648, 4.901, 20.028], [0.297, 7.171, 16.641], [7.853, 4.781, 20.099], [0.823, 7.707, 19.521], [9.502, 6.073, 21.898], [9.498, 8.794, 21.711], [4.25, 6.396, 23.711], [9.09, 3.242, 19.62], [7.749, 10.208, 22.197], [6.001, 2.298, 23.283], [9.775, 1.142, 13.739], [2.668, 8.762, 19.568], [7.575, 2.123, 19.947], [1.866, 9.293, 14.109], [2.501, 2.299, 23.281], [5.413, 2.113, 18.624], [2.499, 6.075, 21.897], [2.086, 9.648, 17.727], [9.463, 3.791, 15.28], [6.217, 2.208, 16.763], [7.751, 1.149, 23.717], [9.502, 7.541, 23.291], [0.751, 8.836, 23.667], [6.002, 7.544, 23.293], [4.184, 10.088, 20.02], [7.746, 8.835, 23.669], [4.629, 9.631, 15.686], [3.425, 7.153, 18.801], [9.191, 7.57, 15.608], [8.873, 7.249, 18.794], [6.104, 8.695, 18.658], [7.989, 3.585, 11.001], [4.293, 8.0, 13.83], [0.406, 2.361, 19.589], [0.514, 1.761, 16.655], [9.702, 5.5, 11.584], [4.471, 3.98, 16.733], [5.157, 0.243, 14.301], [0.869, 3.63, 16.287], [8.792, 6.325, 12.823], [4.069, 5.739, 17.598], [0.786, 0.313, 11.755], [8.279, 6.018, 16.413], [3.9, 3.516, 15.017], [8.624, 2.334, 14.299], [8.478, 10.338, 16.552], [2.963, 7.461, 15.999], [5.954, 5.58, 18.425]]}, "structure_after_r2SCAN": {"cell_angstrom": [10.5, 10.5, 29.0], "elements": "O Si O O O O Si O O O Si O O O Si O O Si O Si O Si O O O Si O Si Si O Si Si O O O O Si O O O O O Si O O O O O Si Si Si Si O O O O O O O O Si O O Si Si Si O O Si O Si O O Hf O Hf Hf Hf Hf O Hf O Hf Hf O O Hf O Hf O Hf O Hf O O Hf O O O Hf O Hf O O O O O O O O O O Hf O O O O O O O O O O O Hf Hf Hf O Hf O O Hf O O O O Hf O Hf O Hf O O O O Ga O O O O O O O O Ga Sn Ga Sn O O Ga Ga Ga O O", "tags": "010100001001101001000101011101000010001111011110110101011011111010010011112211221221121212112222111112212221122121222111122212211112121112222121111111111111111111111", "positions_angstrom": [[2.121, 7.28, 5.283], [5.807, 8.398, 9.944], [10.264, 1.556, 8.018], [7.428, 4.003, 17.717], [2.691, 8.242, 7.772], [8.355, 8.876, 6.837], [4.831, 10.38, 6.166], [0.05, 10.174, 6.057], [6.51, 10.595, 13.443], [6.27, 8.581, 8.405], [0.687, 0.964, 6.794], [2.477, 8.229, 11.926], [1.357, 2.294, 9.906], [10.127, 7.461, 5.654], [8.196, 4.878, 16.476], [0.096, 8.623, 8.07], [5.405, 4.219, 6.433], [5.318, 5.598, 10.271], [1.073, 3.748, 7.623], [0.381, 2.865, 8.777], [3.674, 9.359, 5.588], [9.55, 4.196, 11.037], [3.021, 3.514, 5.76], [6.792, 4.466, 15.514], [0.8, 4.905, 5.299], [3.027, 9.149, 13.088], [0.547, 10.68, 20.05], [6.654, 2.959, 11.62], [0.868, 6.426, 5.866], [4.796, 4.905, 13.789], [1.425, 3.586, 6.047], [3.498, 0.993, 8.389], [4.831, 1.484, 5.692], [4.603, 10.494, 7.759], [6.262, 6.931, 10.557], [6.742, 6.724, 6.675], [9.913, 8.779, 6.607], [4.023, 2.496, 7.991], [3.603, 0.869, 10.03], [3.815, 5.997, 10.827], [10.576, 3.272, 11.933], [9.862, 3.902, 9.475], [6.857, 8.356, 6.919], [4.178, 8.41, 10.001], [9.521, 7.8, 13.832], [7.37, 1.485, 11.3], [7.218, 6.023, 13.385], [1.055, 6.288, 7.485], [3.068, 7.424, 10.645], [6.37, 4.797, 13.948], [1.317, 7.613, 8.375], [4.303, 8.439, 15.416], [0.813, 2.128, 5.644], [6.942, 3.33, 13.328], [2.126, 0.716, 7.537], [5.157, 2.096, 12.0], [5.734, 4.194, 10.916], [6.137, 9.443, 5.923], [8.588, 9.747, 12.133], [1.655, 7.229, 9.877], [3.802, 1.404, 11.552], [2.612, 2.358, 12.093], [3.756, 10.594, 12.672], [5.452, 5.758, 7.046], [7.167, 10.499, 11.943], [3.242, 7.932, 6.255], [4.287, 6.706, 6.439], [6.305, 9.591, 10.898], [4.372, 2.923, 6.448], [5.309, 5.519, 8.653], [1.115, 2.103, 11.504], [7.664, 1.898, 15.725], [4.674, 2.304, 15.132], [6.733, 7.74, 17.773], [2.19, 4.145, 21.691], [3.94, 5.56, 22.176], [5.797, 4.333, 19.561], [1.992, 4.126, 19.562], [3.939, 10.807, 22.19], [5.694, 6.672, 21.896], [5.805, 0.586, 19.314], [9.188, 4.142, 21.695], [0.439, 5.557, 22.176], [0.796, 1.442, 18.32], [10.021, 9.832, 15.39], [2.189, 1.42, 21.894], [9.289, 9.584, 19.612], [3.938, 9.433, 23.662], [10.124, 10.205, 13.261], [7.436, 4.184, 23.649], [1.3, 9.138, 16.066], [6.465, 0.902, 17.459], [9.19, 2.891, 23.278], [2.189, 9.394, 21.706], [3.936, 4.188, 23.647], [0.441, 10.805, 22.19], [9.393, 10.808, 17.99], [7.679, 9.047, 16.357], [1.918, 4.294, 14.793], [-0.137, 6.728, 18.517], [9.633, 4.893, 17.578], [7.442, 5.557, 22.18], [0.439, 6.992, 23.707], [7.577, 10.552, 20.111], [3.94, 1.748, 23.707], [5.687, 4.147, 21.692], [5.687, 9.395, 21.707], [2.432, 2.516, 18.602], [1.748, 5.343, 17.755], [0.44, 1.747, 23.708], [0.442, 4.186, 23.647], [5.29, 7.475, 16.248], [2.19, 8.138, 23.286], [3.831, 4.954, 19.943], [7.445, 6.991, 23.71], [9.189, 1.414, 21.899], [5.692, 1.42, 21.896], [0.349, 5.453, 20.024], [0.147, 7.594, 16.648], [7.553, 5.37, 20.074], [0.53, 8.262, 19.524], [9.191, 6.67, 21.892], [9.188, 9.391, 21.705], [3.94, 6.993, 23.706], [8.796, 3.814, 19.614], [7.438, 10.805, 22.192], [5.69, 2.895, 23.277], [9.529, 1.447, 13.71], [2.375, 9.275, 19.562], [7.286, 2.715, 19.963], [1.764, 9.51, 14.07], [2.19, 2.896, 23.276], [5.152, 2.667, 18.598], [2.188, 6.672, 21.891], [1.816, 10.14, 17.71], [9.261, 4.254, 15.252], [5.958, 2.746, 16.744], [7.44, 1.746, 23.712], [9.191, 8.138, 23.286], [0.44, 9.433, 23.662], [5.692, 8.14, 23.288], [3.883, 10.623, 20.008], [7.435, 9.432, 23.663], [4.385, 10.046, 15.564], [3.139, 7.675, 18.794], [9.025, 8.03, 15.589], [8.612, 7.81, 18.798], [5.855, 9.187, 18.626], [8.043, 3.811, 11.259], [4.178, 8.246, 13.807], [0.104, 2.916, 19.515], [0.37, 2.288, 16.592], [9.74, 5.747, 11.51], [4.227, 4.527, 16.643], [5.017, 0.7, 14.228], [0.67, 4.172, 16.262], [8.804, 6.553, 12.767], [3.778, 6.296, 17.5], [0.756, 0.577, 11.869], [8.079, 6.511, 16.406], [3.7, 4.006, 14.925], [8.504, 2.715, 14.336], [8.117, 10.829, 16.628], [2.886, 7.794, 16.046], [5.623, 6.106, 18.407]]}, "run_times": ["melt and quench of 2 cells with the learned potential PET-MAD, 64 runs (165 atoms): 4,170 to 7,216 s each on 4 vCPUs (AMD EPYC).", "r²SCAN relaxation, 128 runs (165 atoms): 129 to 1,462 s each on 16 vCPUs (AMD EPYC, Intel Xeon).", "HSE06 single point, 4 runs (165 atoms): 573 to 1,313 s each on 16 vCPUs (AMD EPYC, Intel Xeon)."]}